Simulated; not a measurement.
{"formula": "HfFe6Al6", "space_group": "Immm", "property": "magnetic ground state among collinear orders", "method": {"name": "r²SCAN", "program": "dft", "known_error": "On metals of V to Ni other than oxides and halides in our tests, it told rightly whether a magnet has a net moment or is an antiferromagnet in 82 of 96, made strong magnets' net moments 14% too large on average, and gave moments to 13 of 22 that have no magnetic order. Its competing phases and elements may have used any of our builds. Put on one zero, their energies agreed within 0.13 meV per atom in nine of ten, but about one magnetic run in fifty ended in another state."}, "notes": ["The moments are spins alone, and a site's is that within a sphere whose radius is about 0.4 of its atom's shortest bond.", "A label such as Fe1 counts that element's sites, in the structure's order.", "The values with spin–orbit coupling rest on a further run, with no atom moved and the spins started along c. All the others leave it out.", "Moments that are too large can reverse the polarisation's sign, as they do in iron.", "In our tests r²SCAN made most magnetic metals' net moments too large, a few by over half. A weak moment can be several times too large, and even a large one may not be real."], "caution": "Some of these results are doubtful; see the notes after them.", "structure": {"cell": {"a": 4.912, "b": 8.469, "c": 8.497}, "sites": [["Hf", "2a", 0, 0, 0], ["Fe", "4h", 0, 0.2611, 0.5], ["Fe", "8k", 0.25, 0.25, 0.25], ["Al", "4g", 0, 0.3353, 0], ["Al", "4i", 0, 0, 0.3439], ["Al", "4j", 0.5, 0, 0.1857]], "relaxed_in": "r²SCAN", "starting_structure": "a calculated one from the Materials Project"}, "values": {"magnetic_order": "ferromagnetic", "kind_of_order_is_decided_in_this_method": true, "net_moment_μB_per_formula_unit": 11.84, "magnetisation_T": 0.78, "site_moments_μB": {"Hf": -0.18, "Fe1": 2.2, "Fe2": 2.17, "Al1": -0.05, "Al2": -0.07, "Al3": -0.07}, "spin_polarisation_at_fermi_level_percent": -8, "with_spin_orbit": {"sizes_of_spin_moments_μB": {"Hf": 0.18, "Fe": 2.19}, "net_spin_moment_μB_per_formula_unit": 11.94}, "without_it_on_the_same_k_points": {"sizes_of_spin_moments_μB": {"Hf": 0.18, "Fe": 2.19}, "net_spin_moment_μB_per_formula_unit": 11.95}, "list_of_orders": [{"order": "parallel spins", "energy_meV_per_magnetic_atom": 0}, {"order": "spins opposed in none of the Fe1–Fe2 pairs at 2.46 Å and half of the Fe1–Fe1 pairs at 4.05 Å", "energy_meV_per_magnetic_atom": 8.2}, {"order": "spins opposed in none of the Fe1–Fe2 pairs at 2.46 Å and all of the Fe1–Fe1 pairs at 4.05 Å", "energy_meV_per_magnetic_atom": 22}, {"order": "spins opposed in all of the Fe1–Fe2 pairs at 2.46 Å and all of the Fe1–Fe1 pairs at 4.05 Å", "energy_meV_per_magnetic_atom": 296}]}, "ground_state": {"method": "r²SCAN", "program": "dft", "energy_above_hull_meV_per_atom": 0}, "notes_on_the_results": {"notes": ["By their coarse meshes of k-points, the list's energies can be several meV off.", "The polarisation is averaged over about 0.1 eV, and is negative since it favours the minority spin.", "This is the lowest state found from 18 collinear starts. The list's distances and energies, per Fe, are from rougher runs with fewer k-points, on the structure relaxed from parallel spins. With the two compared states relaxed and with the full k-points, the best other state lies 5.4 meV per Fe higher. The best other state turns over less often than the simplest orders do, as with two layers up and two down, or unevenly, as with one spin in four. Against parallel spins, the lowest of the simplest lies at +18.9 meV per Fe with the full k-points. The list leaves out further states, from +123 up."]}}